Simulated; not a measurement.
{"film": "amorphous MgSiO₃", "guest": "K", "charge": "+1", "method": "Plane-wave PAW DFT in our DFT code, at Γ, in fixed periodic cells with one added atom of the guest. Many starts were proposed by a learned potential, and r²SCAN found every structure here, with a cutoff of 330 eV, coarse grids and a held total spin. Energies are single points at those structures, with a free spin and the program's search for lower electronic states, in r²SCAN, r²SCAN+rVV10 and PBEsol at 570 eV, and in HSE06 and DD-PBE0 at 510 eV. (The cutoffs are smooth, and the program's warnings quote their upper ends, 10% higher.) Another method may prefer another site, spin or path than r²SCAN's. DD-PBE0 is PBE0 with 1/ε∞ of exact exchange, here 0.4. A full shell with a wide gap was tested for a magnetic state only in r²SCAN. There is no spin–orbit coupling, and no thermal or zero-point term. A cell's highest filled and lowest empty Kohn–Sham levels are given where they lie at the guest, shifted for its images, which can put them outside the gap.", "cells": "The film is modelled by 5 periodic cells, with no surface, which were chosen from 8 for a low energy and a wide gap. They were quenched from the melt, with springs to keep hot anions from pairing: 5 by the learned potential NEP89, under 1 GPa, at a median of about 9 K/ps. The learned potential PET-MAD-S 1.6 then annealed each briefly and kept whichever of 210 or more local disturbances lowered it, and r²SCAN+rVV10 relaxed it to zero stress. This record uses 2 of them.", "check_against_measurements": "This film and charge haven't been checked. In the method's main check, which it missed, singly charged ions' barriers in SiO₂ and As₂Se₃ were about a quarter too low. Six looser comparisons were from 56% too low to 31% too high, and four disputed or doubtful measurements were missed by factors of 2 to 9.", "known_errors": "Cells' barriers scatter by a median 21% of their mean. A missed chain leaves a barrier too high, and a missed site too low. Searched twice as hard from another seed, 11 barriers under 2.8 eV moved by a mean of 7% (37% at worst). Higher ones are usually too high: 11 moved by a mean of 12% (39% at worst), mostly downwards. The RPA, at r²SCAN's structures, differed from 113 full shells' barriers by a mean of 4%, and VASP's r²SCAN from 14 barriers by 1%. In cells four times as large, 9 barriers at charge +1 moved by a mean of 1.4%, and 3 other saddles weren't found again. Real films have rarer and deeper traps, and other defects, than a few small cells do.", "film_alone": {"atoms_in_a_cell": {"Mg": 22, "O": 66, "Si": 22}, "density_g_per_cm3": 2.81, "r²SCAN_permittivity_at_Γ_as_a_median_of_three_cells": {"static": 7.14, "optical": 2.53}, "gap_at_Γ_eV": {"r²SCAN": 4.49, "r²SCAN+rVV10": 4.39, "PBEsol": 3.8, "HSE06": 5.57, "DD-PBE0": 7.84}}, "definitions": "A cell's barrier is the highest top on the lowest chain of hops found that takes the guest from its lowest site to a site at least 10 Å away, and counts from the lowest site. The search, in r²SCAN, pulled the guest from the low sites in many directions, ran elastic bands between some of them, converged the saddles that mattered, and relaxed to both sides of each. The other methods were run only at the first site and r²SCAN's one or two highest tops, so they can miss their own highest. It's that atom's own barrier, with no field and no other defect. The charge is the whole cell's, and the barrier has no correction for its images. The film's strain energy is that of its atoms as they stand, with the guest taken away, over the untouched film. Its lasting change compares the last site with the first, each emptied and relaxed. Two of the film's atoms count as bonded up to 0.33 Å over their covalent radii's sum, unless both are Si, Ge, B or P and they share two or more N, O or C neighbours. A bond is listed as broken or made only if their distance also changes by over 0.5 Å, and a metal's contacts with metals, Si or Ge aren't listed.", "this_charge's_mean_energy_over_the_stablest_at_mid-gap_eV": {"r²SCAN": 0.0, "HSE06": 0.0}, "methods_spread_percent_of_r²SCAN's": 7, "methods_agree_on_the_cells'_order": true, "by_cell": {"cell 1": {"search": "4 paths that a learned potential proposed, 454 pulls and 15 bands met 69 sites and 30 converged saddles, in 12,503 force calls, of which the last 5,028 gained little or nothing.", "r²SCAN": {"lowest_site": {"film's_bonds_changed": {"broken": {"Mg–O": 2}, "made": {"Mg–O": 2}}, "neighbours_Å": "O 2.62, O 2.63, O 2.65, O 2.81, O 2.95, O 2.97, O 3.03", "guest's_Bader_charge_e": 0.86, "cell's_moment_μB": 0, "highest_filled_level": {"over_the_film's_valence_edge_eV": -0.6, "share_on_the_guest": 0.0}, "film's_strain_energy_eV": 0.66, "atoms_within_3.6_Å_of_the_guest_xyz": "O -0.92 -0.25 -2.44; O 1.43 -2.19 0.31; O 2.51 0.84 -0.02; O -0.80 0.60 2.62; O -1.21 -2.09 1.70; O 0.78 2.80 0.63; O 1.63 -0.29 2.53; Mg 0.85 -2.08 2.07; Si 2.35 2.32 0.63; Mg -2.35 -0.68 2.35; O -1.69 2.33 -1.90; Mg -0.67 3.38 -0.60; Si -1.93 1.01 -2.79; Mg -0.53 2.65 2.32; Si 0.57 0.42 3.50; Mg -2.54 -1.57 -1.98"}, "highest_top": {"distance_from_the_lowest_site_Å": 7.8, "film's_bonds_changed_since_then": {"broken": {"Mg–O": 5, "Si–O": 1}, "made": {"Mg–O": 3, "Si–O": 1}}, "neighbours_Å": "O 2.43, O 2.57, O 2.58, O 2.60, O 2.60, O 2.61, Si 2.73, Mg 2.76, O 2.79", "guest's_Bader_charge_e": 0.82, "cell's_moment_μB": 0, "film's_strain_energy_eV": 1.88, "atoms_within_3.6_Å_of_the_guest_xyz": "O -0.67 1.21 1.99; O -0.67 -0.39 -2.45; O 1.86 -0.05 -1.78; O -0.24 -2.46 -0.78; O 2.48 0.28 0.72; O -2.38 -0.77 -0.76; Si -1.33 -1.72 -1.64; Mg 1.44 1.13 2.07; O 0.38 -0.85 2.63; Si -1.07 -0.07 2.87; Si 3.05 -0.25 -0.68; Si 0.88 -0.35 -3.02; Mg -2.01 1.47 -2.20; O -2.90 2.01 -0.21; O -2.26 -1.06 2.55"}, "hops": [{"top_eV": 2.09, "neighbours_at_the_top_Å": "O 2.49, O 2.50, O 2.56, O 2.59, Mg 2.60, O 2.97, O 3.16", "next_site_eV": 0.41, "neighbours_there_Å": "O 2.59, O 2.68, O 2.73, O 2.79, O 2.94, O 2.98, O 3.04, O 3.17", "guest_moves_Å": 4.9, "film's_largest_move_Å": 1.7, "lesser_sites_passed": 2}, {"top_eV": 1.94, "neighbours_at_the_top_Å": "O 2.65, O 2.66, O 2.77, O 2.80, O 2.80, O 3.01, O 3.23, O 3.23", "next_site_eV": 1.21, "neighbours_there_Å": "O 2.45, O 2.51, O 2.54, O 2.58, O 2.67, O 3.01, O 3.06", "guest_moves_Å": 0.7, "film's_largest_move_Å": 1.7, "lesser_sites_passed": 2}, {"top_eV": 1.62, "neighbours_at_the_top_Å": "O 2.36, O 2.45, O 2.54, O 2.66, O 2.90, O 3.17", "next_site_eV": 1.38, "neighbours_there_Å": "O 2.36, O 2.55, O 2.59, O 2.65, O 2.69, O 2.75, Mg 2.99, O 3.09, O 3.25", "guest_moves_Å": 2.1, "film's_largest_move_Å": 0.2}, {"top_eV": 2.96, "neighbours_at_the_top_Å": "O 2.43, O 2.57, O 2.58, O 2.60, O 2.60, O 2.61, Si 2.73, Mg 2.76, O 2.79", "next_site_eV": 1.07, "neighbours_there_Å": "O 2.55, O 2.60, O 2.72, O 2.75, O 2.80, O 3.05", "guest_moves_Å": 6.0, "film's_largest_move_Å": 0.8}], "film's_bonds_changed_at_the_end": {"broken": {"Mg–O": 3, "Si–O": 1}, "made": {"Mg–O": 2, "Si–O": 1}}, "lasting_change_in_the_film_eV": 0.55}}, "cell 2": {"search": "14 paths that a learned potential proposed, 325 pulls and 7 bands met 95 sites and 58 converged saddles, in 10,760 force calls, of which the last 4,697 gained little or nothing.", "r²SCAN": {"lowest_site": {"film's_bonds_changed": {"broken": {"Mg–O": 8}, "made": {"Mg–O": 10}}, "guest's_Bader_charge_e": 0.86, "cell's_moment_μB": 0, "highest_filled_level": {"over_the_film's_valence_edge_eV": -0.32, "share_on_the_guest": 0.0}, "film's_strain_energy_eV": -0.02, "atoms_within_3.6_Å_of_the_guest_xyz": "O -0.77 0.02 2.33; O 2.15 1.67 -0.16; O 2.24 -1.61 0.12; O 1.30 -1.22 -2.17; O -1.47 1.75 -1.68; O -1.49 -1.99 -1.38; O 0.00 3.17 0.00; Si 1.45 2.82 0.78; O -1.10 -2.56 1.76; Si 2.73 -1.30 -1.40; Si -1.66 -1.24 2.66; O 1.13 2.39 2.28; Mg 0.53 0.05 -3.46; Mg 0.17 -3.08 -1.68; Mg -2.65 -2.37 0.28; Si -1.37 3.19 -0.93"}, "highest_top": {"distance_from_the_lowest_site_Å": 7.2, "film's_bonds_changed_since_then": {"broken": {"Mg–O": 13}, "made": {"Mg–O": 10}}, "neighbours_Å": "O 2.43, O 2.59, O 2.59, O 2.65, O 2.73, O 2.77, Si 2.77, O 3.13", "guest's_Bader_charge_e": 0.87, "cell's_moment_μB": 0, "film's_strain_energy_eV": 2.23, "atoms_within_3.6_Å_of_the_guest_xyz": "O 1.14 1.43 -1.60; O 0.47 -0.59 2.48; O -0.71 -2.41 0.63; O -1.34 -1.48 -1.74; O 0.23 2.65 0.62; O -1.94 -0.53 1.90; Si -0.72 -1.64 2.12; Si 1.43 2.55 -0.46; O -1.44 1.52 -2.33; Si 0.11 1.45 -2.86; Si -1.58 -2.73 -0.71; O 2.77 1.84 0.23; O 0.13 -0.08 -3.45; O -2.80 2.06 -0.09"}, "hops": [{"top_eV": 0.57, "neighbours_at_the_top_Å": "O 2.44, O 2.54, O 2.81, O 2.83, O 2.99, O 3.13, Mg 3.14", "next_site_eV": 0.18, "guest_moves_Å": 3.1, "film's_largest_move_Å": 0.2}, {"top_eV": 2.36, "neighbours_at_the_top_Å": "O 2.56, O 2.60, O 2.60, O 2.61, O 2.62, O 2.88", "next_site_eV": 1.01, "neighbours_there_Å": "O 2.47, O 2.50, O 2.62, O 2.62, O 2.90, O 2.96, O 3.01, O 3.10", "guest_moves_Å": 3.3, "film's_largest_move_Å": 3.8, "lesser_sites_passed": 1}, {"neighbours_at_the_top_Å": "O 2.43, O 2.59, O 2.59, O 2.65, O 2.73, O 2.77, Si 2.77, O 3.13", "next_site_eV": 2.05, "guest_moves_Å": 4.7, "film's_largest_move_Å": 0.9, "lesser_sites_passed": 2}], "film's_bonds_changed_at_the_end": {"broken": {"Mg–O": 12}, "made": {"Mg–O": 5}}, "lasting_change_in_the_film_eV": 1.55}}}, "doubts": ["Some of these results are doubtful; see the notes after them."], "notes_on_the_results": {"doubts": ["In cell 2 the guest leaves the film damaged, so a lower way probably exists, which may be a collective one."]}, "run_times": ["further relaxations at one charge, in r²SCAN at the searches' cutoff, in our DFT code, 2 runs (111 atoms): 510 to 750 s each on 8 vCPUs (AMD EPYC).", "a stretch of the search for hops, in r²SCAN at the searches' cutoff, in our DFT code, 2 runs (111 atoms): 3,900 to 4,130 s each on 8 vCPUs (AMD EPYC).", "searches for saddles and their ends with a learned potential, and not DFT, 4 runs (111 atoms): 157 to 422 s each on one shared H100.", "saddles from proposed paths, in r²SCAN at the searches' cutoff, in our DFT code, 2 runs (111 atoms): 1,293 to 8,887 s each on 8 vCPUs (AMD EPYC, Intel Xeon).", "a stretch of the search for hops, in r²SCAN at the searches' cutoff, in our DFT code, 4 runs (111 atoms): 2,285 to 7,448 s each on 16 vCPUs (AMD EPYC, Intel Xeon).", "bands that could complete a lower chain, in r²SCAN at the searches' cutoff, in our DFT code (111 atoms): 21 s on one H100.", "single points in r²SCAN, with the search for lower states, in our DFT code, 7 runs (110 to 111 atoms): 71 to 399 s each on 8 vCPUs (AMD EPYC, AMD EPYC 9755, Intel Xeon).", "single points in r²SCAN, then r²SCAN+rVV10, then PBEsol, with the search for lower states, in our DFT code, 4 runs (111 atoms): 66 to 264 s each on 8 vCPUs (AMD EPYC, Intel Xeon).", "single points in HSE06, then DD-PBE0, with the search for lower states, in our DFT code, 4 runs (111 atoms): 108 to 315 s each on 16 vCPUs (AMD EPYC, Intel Xeon).", "relaxations of the film with the guest taken out, in r²SCAN at the searches' cutoff, in our DFT code, 2 runs (110 atoms): 518 to 555 s each on 4 vCPUs (Intel Xeon)."]}